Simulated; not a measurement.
{"formula": "PtTiS4", "space_group": "C2/m", "property": "band gap", "method": {"name": "HSE06, without phonons or spin–orbit coupling, but for the values that name the coupling", "program": "dft", "known_error": "In our tests on nine compounds of Pd, Pt or Ir without moments, none an oxide, fluoride or chloride, HSE06 missed the measured gap by 0.3 eV on average, either way."}, "notes": ["HSE06's band edges were sought on its k-mesh, at points where the ground state's bands lie at or near their edges, and where its own levels pointed to a narrower gap. So a place that symmetry doesn't fix is usually taken from those bands, and is only rough.", "The change that spin–orbit coupling makes to the gap is from HSE06 made self-consistent with it.", "Coordinates of k are in the reciprocal axes of the conventional cell."], "structure": {"cell": {"a": 12.703, "b": 3.473, "c": 5.854, "beta": 115.46}, "sites": [["Pt", "2a", 0, 0, 0], ["Ti", "2d", 0, 0.5, 0.5], ["S", "4i", 0.1222, 0, 0.449], ["S", "4i", 0.3803, 0, 0.0444]], "relaxed_in": "r²SCAN+rVV10", "starting_structure": "a calculated one from the Open Quantum Materials Database"}, "values": {"band_gap_eV": 1.13, "gap_type": "indirect", "valence_top_at": "Γ", "conduction_bottom_at": "near k = (1.14, 0.26, −0.25)", "least_direct_gap_eV": 1.27, "least_direct_gap_at": "Γ", "band_gap_with_spin_orbit_eV": 1.17, "least_direct_gap_with_spin_orbit_eV": 1.25}, "ground_state": {"method": "r²SCAN+rVV10", "program": "dft", "energy_above_hull_meV_per_atom": 81, "band_gap_eV": 0.44, "band_gap_with_spin_orbit_eV": 0.47, "magnetic_order": "none"}, "run_times": {"this_property": ["HSE06 single point with band energies, 2 runs (6 atoms): 8 s (36 k-points, bands at 2 k-points) and 15 s (135 k-points, bands at 7 k-points) on 16 vCPUs (AMD EPYC).", "HSE06+SOC single point with band energies (6 atoms, 36 k-points, bands at 2 k-points): 30 s on 16 vCPUs (AMD EPYC).", "Together these used 14 vCPU-minutes."]}}